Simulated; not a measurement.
{"formula": "Sc4RhIr2", "space_group": "R-3m", "property": "phonon-limited electrical resistivity", "method": {"name": "Harmonic phonons and their coupling to the electrons by linear response in r²SCAN, without spin–orbit coupling, and then the Boltzmann equation, whose result our own script scales to the converged plasma energy", "program": "dft", "known_error": "In our tests it gave 0.35 to 1.6 times the measured resistivities of 37 compounds, and typically 0.85 times."}, "notes": ["The mesh of phonons stands for a supercell 13 Å wide. The electrons' smearing of 0.4 eV, with which the phonons were calculated, can hide a weak charge-density wave. For the sums over the Fermi surface, the phonons and their coupling were interpolated onto a much denser mesh.", "The resistivity that is given without an axis is the inverse of the conductivity's mean over directions, the mean free path is a mean too, and the plasma energy a root mean square.", "Spin–orbit coupling is left out, which may matter with Ir.", "In our tests on 20 superconductors, λ in r²SCAN was typically 1.5 times the value inferred from experiment."], "structure": {"cell": {"a": 4.514, "c": 22.103}, "sites": [["Sc", "6c", 0, 0, 0.1269], ["Sc", "6c", 0, 0, 0.3778], ["Rh", "3a", 0, 0, 0], ["Ir", "6c", 0, 0, 0.2511]], "relaxed_in": "r²SCAN", "starting_structure": "a calculated one from the Alexandria database"}, "values": {"resistivity_300K_microohm_cm": 23, "resistivity_by_axis_300K_microohm_cm": {"a": 24, "c": 20}, "resistivity_rise_300K_percent_per_K": 0.37, "resistivity_77K_microohm_cm": 3.4, "resistivity_of_8nm_wire_along_best_of_three_axes_300K_microohm_cm": 40, "current_weighted_mean_free_path_300K_nm": 7.6, "drude_lifetime_300K_fs": 15, "electronic_thermal_conductivity_by_wiedemann_franz_300K_W_per_m_K": 32, "plasma_energy_eV": 3.7, "plasma_energy_by_axis_eV": {"a": 3.6, "c": 4.0}, "root_mean_square_fermi_speed_1e6_m_per_s": 0.41, "states_of_both_spins_at_fermi_level_per_eV_per_atom": 0.59, "electron_phonon_coupling_lambda": 0.28, "transport_electron_phonon_coupling": 0.28, "phonon_energy_below_which_half_of_the_transport_coupling_lies_meV": 17, "phonon_energy_below_which_half_of_the_resistivity_at_77K_lies_meV": 12}, "ground_state": {"method": "r²SCAN", "program": "dft", "energy_above_hull_meV_per_atom": 6, "magnetic_order": "none"}, "notes_on_the_results": {"notes": ["In μΩ cm, the resistivity is 1207 times the transport coupling, λ_tr, over the square of the plasma energy in eV, times 0.95 for how fully 300 K excites the phonons, and times 0.99 for the rest: the current favours the states that scatter least, and the bands change within kT of the Fermi level. The rise with temperature and the value at 77 K are by Ziman's formula, which at 77 K lay 10 to 80% above the full Boltzmann equation in our tests.", "The wire is a square one along c, the best of three directions at right angles, whose walls scatter every electron diffusely. Wires in other directions may differ: in our two tests on cubic metals, they gave up to 7% more in NiAl, and about twice as much in ReO₃.", "The mean free path isn't scaled to the converged plasma energy, and its convergence with the mesh for the Fermi surface wasn't checked. With an eighth of the points on the mesh for the Fermi surface, the resistivity comes out 2% higher, and the wire's differs by 1%. The full mesh's density of states is within 3% of the converged one. The phonons' own mesh wasn't refined. At q = (0, 0, 1.5) and q = (0.5, 0, 0.5) in the reciprocal axes of the cell that is given, where a distortion would double the primitive cell, the phonons are merely interpolated, so an instability there could be missed."]}, "run_times": {"this_property": ["r²SCAN single point, 2 runs (7 atoms): 7 s (64 k-points) and 25 s (864 k-points) on 4 vCPUs (Intel Xeon).", "r²SCAN relaxation (7 atoms, 256 k-points, 3 steps): 15 s on 4 vCPUs (Intel Xeon).", "r²SCAN DFPT electron–phonon coupling with its ground state, Boltzmann resistivity and Eliashberg equations (7 atoms, 432 k-points, 16-point q-mesh, 8,192-point fine k- and q-mesh): 8.4 min on 60 vCPUs (Intel Xeon).", "Together these used 8.5 vCPU-hours."]}}